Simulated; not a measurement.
{"formula": "Rb2AuO2", "space_group": "I4/mmm", "property": "relaxed structure and formation energy", "method": {"name": "r²SCAN+rVV10", "program": "our DFT code"}, "notes": ["A learned potential took the relaxation's first steps, and DFT finished it. No distortion of lower symmetry was looked for, except any that an order of spins or orbitals brings, so the crystal may be unstable against one.", "The values with spin–orbit coupling rest on a further run, with no atom moved and the spins started along c. All the others leave it out. In our tests on six compounds, our DFT code and VASP differed by 0.01 eV per atom on average in the coupling's effect on the formation energy.", "The hull is built from a list of measured and predicted phases of these elements, in the same method. Most of those were relaxed by a learned potential and then loosely by DFT, which in a few left the potential's cell as it was.", "In our tests the cohesive energies of 22 transition metals missed by 0.4 eV per atom on average, and a compound carries its elements' errors in proportion.", "The formation energy is relative to bcc Rb, fcc Au and O₂ molecules.", "Our list of phases has no other structure of this formula, so none was compared.", "Its gap is called direct or indirect in the zone of the magnetic cell, which is twice as large as the crystal's primitive cell and folds its bands.", "Where the moments lie on non-metals, the gap in r²SCAN+rVV10 can be far narrower than a hybrid functional's.", "r²SCAN+rVV10 can choose the wrong magnetic order, or give one to a crystal that really has none."], "caution": "Some of these results are doubtful; see the notes after them.", "values": {"formation_energy_eV_per_atom": -1.046, "energy_above_hull_meV_per_atom": 37, "cohesive_energy_eV_per_atom": 3.28, "band_gap_eV": 0.31, "gap_is_direct": false, "least_direct_gap_eV": 0.37, "density_g_per_cm3": 5.76, "volume_Å3_per_atom": 23.08, "magnetic_order": "antiferromagnetic", "kind_of_order_is_decided_in_this_method": true, "net_moment_μB_per_formula_unit": 0.0, "formation_energy_with_spin_orbit_eV_per_atom": -1.058, "band_gap_with_spin_orbit_eV": 0.35, "dimensions_of_bonding": 3, "is_polar": false, "nearest_neighbours_Å": {"Au–O": 1.92, "Rb–O": 2.81}, "neighbours": {"Rb": "5 O (1 at 2.81 and 4 at 2.91 Å) [RbO₅ square pyramid]", "Au": "2 O at 1.92 Å (180° apart)", "O": "1 Au at 1.92 Å and 5 Rb (1 at 2.81 and 4 at 2.91 Å)"}, "shortest_distances_of_other_pairs_Å": {"Rb–Au": 3.6, "Rb–Rb": 3.9}, "lowest_mixture_of_other_formulas": [{"formula": "Rb3AuO3", "space_group": "C2/m", "share_of_atoms": 0.7, "formation_energy_eV_per_atom": -1.148, "structure_is_from": "our own calculations"}, {"formula": "RbAuO", "space_group": "I4/mmm", "share_of_atoms": 0.3, "formation_energy_eV_per_atom": -0.928, "structure_is_from": "the Materials Project"}], "energy_above_that_mixture_meV_per_atom": 37}, "structure": {"cell": {"a": 4.106, "c": 13.684}, "sites": [["Rb", "4e", 0, 0, 0.3451], ["Au", "2a", 0, 0, 0], ["O", "4e", 0, 0, 0.14]], "relaxed_in": "r²SCAN+rVV10", "before_relaxation": {"source": "a calculated one from the Alexandria database", "space_group": "I4/mmm", "cell": {"a": 4.234, "c": 13.991}, "sites": [["Rb", "4e", 0, 0, 0.3451], ["Au", "2a", 0, 0, 0], ["O", "4e", 0, 0, 0.1393]]}}, "notes_on_the_results": {"notes": ["The relaxed crystal is itself among the listed phases, one from Alexandria.", "In its magnetic order, a distortion strains the crystal by up to 2.3%, which is averaged out in the structure that is given.", "Spin–orbit coupling changes the gap by at most a third, and on average narrows the direct gaps by under a third of the least one, so the bands are taken not to be inverted by it."], "on_the_method": {"known_error": "On compounds with a large volume per atom in our tests, it missed measured formation enthalpies by 0.06 eV per atom and volumes by 1.7% on average. Its competing phases and elements may have used any of our builds. Put on one zero, their energies agreed within 0.13 meV per atom in nine of ten, but about one magnetic run in fifty ended in another state."}}, "run_times": {"relaxation_and_ground_state": ["The learned potential PET-MAD, first guess at the structure, which DFT may not use (5 atoms): 14 s on 4 vCPUs (AMD EPYC).", "Our DFT code, r²SCAN+rVV10 single point, 10 runs: from 6 s (5 atoms, 100 k-points, spin-polarised, light settings) to 21 s (5 atoms, 800 k-points, spin-polarised) on 4 vCPUs (Intel Xeon), summing to 1.9 min.", "Our DFT code, r²SCAN+rVV10 single point, 6 runs (10 atoms, spin-polarised): from 4 s (144 k-points, light settings) to 29 s (432 k-points) on 16 vCPUs, summing to 81 s.", "Our DFT code, r²SCAN+rVV10 relaxation, 4 runs (spin-polarised): from 7 s (10 atoms, 96 k-points, 5 steps) to 18 s (5 atoms, 336 k-points, 6 steps) on 16 vCPUs, summing to 47 s.", "Our DFT code, r²SCAN+rVV10 single point with band energies, 3 runs (10 atoms, spin-polarised): from 3 s (60 k-points, bands at 12 k-points) to 13 s (400 k-points, bands at 169 k-points) on 16 vCPUs (AMD EPYC), summing to 27 s.", "Our DFT code, r²SCAN+rVV10+SOC single point with band energies, 2 runs (10 atoms, 60 k-points): 29 s (bands at 12 k-points) and 33 s (with a search for the band edges over many further k-points) on 16 vCPUs (Intel Xeon).", "Together these used 66 vCPU-minutes."]}}